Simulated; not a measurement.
{"formula": "La4Ni2Ag3", "space_group": "P2/m", "property": "relaxed structure and formation energy", "method": {"name": "r²SCAN", "program": "dft", "known_error": "On alloys and other crystals with few anions or none in our tests, it missed measured formation enthalpies by 0.05 eV per atom and volumes by 1.5% on average. Its competing phases and elements may have used any of our builds. Put on one zero, their energies agreed within 0.13 meV per atom in nine of ten, but about one magnetic run in fifty ended in another state."}, "notes": ["A learned potential took the relaxation's first steps, and DFT finished it. No distortion of lower symmetry was looked for, except any that an order of spins or orbitals brings, so the crystal may be unstable against one.", "The hull is built from a list of measured and predicted phases of these elements, in the same method. Most of those were relaxed by a learned potential and then loosely by DFT, which in a few left the potential's cell as it was.", "In our tests the cohesive energies of 22 transition metals missed by 0.4 eV per atom on average, and a compound carries its elements' errors in proportion.", "The states at the Fermi level are averaged over about 0.1 eV.", "A label such as La1 counts that element's sites, in the structure's order.", "The formation energy is relative to double hcp La, ferromagnetic fcc Ni and fcc Ag.", "Our list of phases has no other structure of this formula, so none was compared."], "values": {"formation_energy_eV_per_atom": -0.29, "energy_above_hull_meV_per_atom": 0, "cohesive_energy_eV_per_atom": 4.03, "band_gap_eV": 0.0, "states_at_fermi_level_per_eV_per_atom": 0.79, "unenhanced_sommerfeld_coefficient_mJ_per_K2_per_mol_of_atoms": 1.87, "density_g_per_cm3": 7.55, "volume_Å3_per_atom": 24.34, "magnetic_order": "none", "dimensions_of_bonding": 3, "is_polar": false, "nearest_neighbours_Å": {"Ni–Ni": 2.5, "La–Ni": 2.78, "Ni–Ag": 2.88, "Ag–Ag": 3.03}, "neighbours": {"La1": "2 Ni at 2.78 Å (86° apart), 6 Ag (2 at 3.15, 2 at 3.28 and 2 at 3.47 Å) and 6 La at 3.40 to 3.91 Å", "La2": "4 Ni (2 at 3.00 and 2 at 3.01 Å), 6 Ag (2 at 3.32, 2 at 3.41 and 2 at 3.49 Å) and 6 La at 3.75 to 3.95 Å", "Ni": "1 Ni at 2.50 Å, 6 La (2 at 2.78, 2 at 3.00 and 2 at 3.01 Å) and 2 Ag at 2.88 and 3.07 Å", "Ag1": "2 Ni at 2.88 Å and 8 La (4 at 3.15 and 4 at 3.49 Å)", "Ag2": "3 Ag (1 at 3.03 and 2 at 3.78 Å), 1 Ni at 3.07 Å and 8 La at 3.28 to 3.47 Å"}, "lowest_mixture_of_other_formulas": [{"formula": "La2Ni2Ag", "space_group": "Cmmm", "share_of_atoms": 0.556, "formation_energy_eV_per_atom": -0.296, "structure_is_from": "Alexandria"}, {"formula": "LaAg", "space_group": "Pnma", "share_of_atoms": 0.444, "formation_energy_eV_per_atom": -0.268, "structure_is_by_analogy": true}], "energy_above_that_mixture_meV_per_atom": -6}, "structure": {"cell": {"a": 7.474, "b": 3.781, "c": 8.117, "beta": 107.25}, "sites": [["La", "2m", 0.0808, 0, 0.7191], ["La", "2m", 0.3982, 0, 0.1984], ["Ni", "2n", 0.338, 0.5, 0.8978], ["Ag", "1b", 0, 0.5, 0], ["Ag", "2n", 0.3015, 0.5, 0.5116]], "relaxed_in": "r²SCAN", "before_relaxation": {"source": "a guess, made by putting other elements into another crystal's structure, and relaxing or resizing it with learned potentials", "space_group": "P2/m", "cell": {"a": 7.477, "b": 3.787, "c": 8.09, "beta": 107.05}, "sites": [["La", "2m", 0.0874, 0, 0.7173], ["La", "2m", 0.3907, 0, 0.1988], ["Ni", "2n", 0.3375, 0.5, 0.9082], ["Ag", "1b", 0, 0.5, 0], ["Ag", "2n", 0.3032, 0.5, 0.5101]]}}, "notes_on_the_results": {"notes": ["The relaxed crystal is itself among the listed phases, one built by analogy with a form of La₄Mg₃Ni₂.", "No lower state came from starting with parallel or opposed spins."]}, "run_times": {"relaxation_and_ground_state": ["The learned potential PET-OMat, first guess at the structure, which DFT may not use (9 atoms): 10 s on 4 vCPUs (AMD EPYC).", "r²SCAN single point, 3 runs (9 atoms): from 16 s (160 k-points, light settings) to 26 s (48 k-points, spin-polarised) on 4 vCPUs (AMD EPYC), summing to 60 s.", "r²SCAN single point, 9 runs: from 10 s (9 atoms, 150 k-points, spin-polarised, light settings) to 22 s (18 atoms, 80 k-points, spin-polarised, light settings) on 16 vCPUs (AMD EPYC), summing to 2.2 min.", "r²SCAN relaxation (9 atoms, 180 k-points, 5 steps): 11 s on 16 vCPUs (AMD EPYC).", "r²SCAN single point with band energies (9 atoms, 210 k-points, bands at 294 k-points): 17 s on 16 vCPUs (AMD EPYC).", "Together these used 48 vCPU-minutes."]}}